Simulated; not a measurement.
{"formula": "Li3UN3", "space_group": "Pm-3m", "property": "spin–orbit splittings at the band edges", "method": {"name": "r²SCAN with spin–orbit coupling", "program": "dft", "known_error": "In our tests on 11 semiconductors with no atom heavier than tellurium, r²SCAN's split-off energies were typically 5% under the measured ones (in Carrier and Wei, arXiv:cond-mat/0403409), while its gaps are usually too narrow, and its spin splittings have had only one test against measurement (Sakano et al., arXiv:1205.3005)."}, "notes": ["The bands, and so the gap, were made self-consistent with spin–orbit coupling, with no atom moved.", "The crystal has an inversion, which with time reversal keeps every level twofold, so no band's spins are split.", "The remaining notes are on the crystal's structure and ground state.", "In our tests against measurement, r²SCAN bound U₂N₃ too strongly, by 0.12 to 0.15 eV per atom, though it had UN's formation energy right.", "The ground state's two gaps alone don't show whether spin–orbit coupling has inverted the bands.", "With spin–orbit coupling a gap in r²SCAN is usually too narrow, unless the bands are inverted, so it needn't be nearer the real one than the gap without."], "caution": "Some of these results are doubtful; see the notes after them.", "structure": {"cell": {"a": 4.359}, "sites": [["Li", "3c", 0, 0.5, 0.5], ["U", "1a", 0, 0, 0], ["N", "3d", 0.5, 0, 0]], "relaxed_in": "r²SCAN", "starting_structure": "a calculated one from the Open Quantum Materials Database"}, "values": {"r²SCAN_gap_without_the_coupling_eV": 0.31, "r²SCAN_gap_with_the_coupling_eV": 0.17, "valence_top_at": "Γ", "conduction_bottom_at": "R", "valence_split_off_energy_eV": 0.009, "valence_spin_splitting_meV": 0, "valence_spin_splitting_coefficient_α_eV_Å": 0, "conduction_spin_splitting_meV": 0, "conduction_spin_splitting_coefficient_α_eV_Å": 0}, "ground_state": {"method": "r²SCAN", "program": "dft", "energy_above_hull_meV_per_atom": 0, "magnetic_order": "none"}, "notes_on_the_results": {"notes": ["In so narrow a gap the coupling may have inverted the bands, which this calculation doesn't check.", "Without the coupling, the valence edge at R is a threefold level. With it, the edge there is fourfold, counting spins, and a twofold level lies 9.1 meV lower, which is the split-off energy.", "Without the coupling, the conduction edge isn't a threefold level that lies clear of the other bands, so it gets no split-off energy.", "The remaining notes are on the crystal's structure and ground state.", "In r²SCAN, a gap as narrow as this crystal's is often half the real one, or less."]}, "run_times": {"this_property": ["r²SCAN+SOC single point with band energies (7 atoms, 256 k-points, with a search for the band edges over many further k-points): 5 s on 16 vCPUs (AMD EPYC)."]}}